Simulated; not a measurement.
{"title": "Electromigration: the electrons' wind on dissolved Pd as it jumps into a vacancy of Cu", "method": "Plane-wave PAW DFT, at 570 eV with a Fermi–Dirac smearing of 0.1 eV and no spin–orbit coupling, in a cell of 64 sites at the cold lattice. r²SCAN relaxed this named jump's ends, from shaken starts, and its path, by a nudged elastic band of five images, and searched its start and top for lower electronic states. Other routes through the crystal weren't searched here. On a spline through that band, and with no further relaxation, 9 images (half of them by symmetry) gave self-consistent Hamiltonians on 5×5×5 k-points, which the program projected on s, p and d orbitals on 2×2×2. The highest energy is that of a parabola through the top three. The wind is from our own script, and not from that program. It sets each Hamiltonian into the infinite crystal, solves for the scattered waves at the Fermi level (broadened by 0.06 eV) to all orders, fills them as a current would with one relaxation time for all, and sums their work on the atom and its yielding neighbours. Between images it interpolates the Hamiltonians by a cubic, and takes more points of that wherever the force peaks. PBEsol, RPBE and LAK take the same path, scaled to each one's own volume of the crystal, and start from the same spin state. This is a jump in the bulk, whereas atoms in a thin line mostly move along its boundaries and faces. LAK's energies aren't given.", "our tests": "From cells of 64 sites to ones of 108 or 125, r²SCAN's K changed by 1 to 11% for the own atoms of Al, Cu and Mo, by 9 µΩ·cm (over half of a value near zero) for Rh's, and by 40% for Ni in NiAl. From about 100 sites to twice as many, it changed by 7% for that jump and by 4% for one of Al in CuAl2. Twice as many images changed it by 2% or less for Mn in Cu and Nb in Al3Nb, by 3 and 12 µΩ·cm (17% and nearly all, of values near zero) for Ir in IrAl and Rh in RhSi, and by 6 to 48% for Co in Cu, Rh, Ir, W and Co2Si, whose electronic state seems to switch on the way. A band of 11 images changed it by at most 5% in five crooked jumps, and twice the broadening raised Mo's by 11%. On unrelaxed jumps in PBEsol, a rough second route through the program's own linear response gave the force at the top within about 15% in Cu and Al and 35% in Mo. The single relaxation time is untested, and matters most where electrons and holes nearly cancel.", "lab check": "This method missed its lab check. Against 14 firmly measured effective charges times resistivities, nearly all in noble or simple metals, the main method had the wrong sign in 1 (sodium, whose cold cell distorted), and erred by a factor of 1.7 on average, with a wrong sign counted as tenfold. Against 14 less certain ones it had the wrong sign in 4, and the factor was 3.3. In transition metals its sign was wrong in 3 of 4. Most measurements include the direct force, and laboratories differ severalfold. We found none for Ru, Mo, Rh, Ir, W or a compound.", "host": {"formula": "Cu", "structure": "fcc", "space group": "Fm-3m (225)", "a, b and c in r²SCAN, Å": [3.576, 3.576, 3.576]}, "jump": {"sites": "from the Cu site to another", "length, Å": 2.53, "in units of a, b and c": [0.0, 0.5, 0.5]}, "result": {"about": "K is the current's work over the whole jump, divided by the jump's length, the charge e and the current density. It's negative where the atom is pushed along the electrons' flow, towards the anode, and K over the metal's resistivity is the wind's part of this jump's effective charge Z*. The field's direct force isn't in it. An element's measured Z* combines all the jumps that carry it through the crystal, and a solute's also has the flow of vacancies around it.", "the wind's coefficient K, in µΩ·cm, for a current along the jump": {"r²SCAN": -120, "PBEsol": -126, "RPBE": -119, "LAK": -108}, "K with the Fermi level 0.05 eV lower and higher, in r²SCAN": [-120, -120], "direction": "As calculated, with the current along the jump, the wind pushes it along the electrons' flow in each method, and their range is 15% of their mean.", "the size of its mean force at 10 MA/cm², in r²SCAN, eV/µm": 0.12, "the highest energy over the start, with no current, eV": {"r²SCAN": 0.9, "PBEsol": 0.92, "RPBE": 0.81}, "rates": {"about": "The common logarithm of (kT/h) exp(−E/kT), per second, for this jump once the vacancy is there, with the highest energy as E. The prefactor is assumed, so it may be a power of ten or two off. In our tests, larger cells changed such barriers by up to 7%, or by up to about 2.5 powers of ten at 105 °C.", "105 °C": {"r²SCAN": 0.9, "PBEsol": 0.6, "RPBE": 2.1}, "400 °C": {"r²SCAN": 6.4, "PBEsol": 6.3, "RPBE": 7.1}}}, "along the path, in r²SCAN": {"the atom's progress along the jump at each image, Å": [0.09, 0.3, 0.59, 0.93, 1.26, 1.6, 1.94, 2.23, 2.44], "energy at each image, eV": [0.0, 0.09, 0.36, 0.73, 0.9, 0.73, 0.36, 0.09, 0.0], "K in each stretch between images, µΩ·cm": [-65, -95, -143, -183, -183, -143, -95, -65], "its nearest atoms in r²SCAN, Å": {"at the start": ["4 Cu at 2.53", "2 Cu at 2.56", "4 Cu at 2.60", "1 Cu at 2.62"], "at the top": ["4 Cu at 2.43", "4 Cu at 2.75"]}, "the whole defect's resistivity, µΩ·cm per at.%": {"by our script, with Ziman's formula, along the jump": {"at the start": 2.33, "at the middle image": 4.85}, "at the start, as a mean over directions": {"by that formula": 2.42, "by the program's own solver, in r²SCAN": 2.42}}}, "series": ["The electrons' wind on dissolved Pd in conductors for wiring", "The electrons' wind on atoms that jump 2.53 Å into a vacancy of Cu"], "structures, in r²SCAN": {"crystal": {"primitive vectors, Å": [[0.0, 1.7879, 1.7879], [1.7879, 0.0, 1.7879], [1.7879, 1.7879, 0.0]], "atoms, Å": ["Cu 0 0 0"], "supercell, in primitive vectors": [[4, 0, 0], [0, 4, 0], [0, 0, 4]]}, "the jump's two sites, Å": [[0.0, 0.0, 0.0], [0.0, 1.7879, 1.7879]], "the atom and its nearest at the start, from its first site": ["Pd 0 0.063 0.063", "Cu 1.823 1.821 0.011", "Cu 1.823 0.011 1.82", "Cu -1.824 0.013 1.822", "Cu -1.824 1.822 0.012", "Cu -0.001 -1.801 1.819", "Cu 0 1.819 -1.801", "Cu -1.806 0.008 -1.8", "Cu 1.806 0.007 -1.801", "Cu -1.806 -1.802 0.008", "Cu 1.806 -1.802 0.008", "Cu 0 -1.79 -1.789", "Cu 0 0.023 3.545", "Cu 0 3.546 0.022", "Cu -3.582 0.002 0.002", "Cu 3.582 0.001 0.001", "Cu 0 0.004 -3.573", "Cu 0 -3.574 0.005"], "the atom and its nearest at the top, from its first site": ["Pd 0 0.894 0.894", "Cu 2.013 1.852 -0.063", "Cu 2.012 -0.064 1.852", "Cu -2.013 -0.064 1.851", "Cu -2.012 1.852 -0.064", "Cu -0.001 -1.711 1.773", "Cu 0 0.016 3.5", "Cu 0 1.772 -1.712", "Cu 0.001 3.499 0.015", "Cu -1.756 1.765 3.515", "Cu -1.756 3.516 1.765", "Cu 1.756 0.023 -1.727", "Cu -1.757 -1.728 0.023", "Cu -1.757 0.023 -1.727", "Cu 1.757 3.516 1.765", "Cu 1.757 1.765 3.515", "Cu 1.756 -1.728 0.023", "Cu 0 3.535 3.535", "Cu 0 -1.747 -1.747"]}, "run_times": ["r²SCAN relaxation of the perfect crystal (1 atoms): 4 s on 8 vCPUs (AMD EPYC).", "r²SCAN relaxations and nudged elastic band in the DFT code (63 atoms): 2,119 s on 16 vCPUs (AMD EPYC).", "r²SCAN single points along a jump, with their models in local orbitals, in the DFT code (63 atoms): 1,794 s on 16 vCPUs (Intel Xeon).", "PBEsol stresses of the perfect crystal, for its volume, in the DFT code (1 atoms): 5 s on 8 vCPUs (AMD EPYC).", "PBEsol single points along a jump, with their models in local orbitals, in the DFT code (63 atoms): 1,550 s on 16 vCPUs (Intel Xeon).", "RPBE stresses of the perfect crystal, for its volume, in the DFT code (1 atoms): 6 s on 8 vCPUs (AMD EPYC).", "RPBE single points along a jump, with their models in local orbitals, in the DFT code (63 atoms): 634 s on 16 vCPUs (Intel Xeon).", "LAK stresses of the perfect crystal, for its volume, in the DFT code (1 atoms): 6 s on 8 vCPUs (AMD EPYC).", "LAK single points along a jump, with their models in local orbitals, in the DFT code (63 atoms): 1,632 s on 16 vCPUs (Intel Xeon).", "r²SCAN residual resistivity in the DFT code (63 atoms): 127 s on 16 vCPUs (AMD EPYC)."]}